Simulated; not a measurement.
{"formula": "TiNiGe", "space_group": "Pnma", "property": "Bader charges", "method": {"name": "r²SCAN, with Bader's analysis of the density", "program": "our DFT code", "known_error": "In our tests on over 100 crystals, our DFT code's and VASP's mean charges of an element differed by 0.01 e in the median, and by about 0.3 e at most, in perchlorates, where our DFT code's match a calculation with all the electrons."}, "notes": ["A Bader charge is not an oxidation state: in a salt it's usually smaller, and in an alloy it also counts how the atoms share the space.", "Our own script averages the atoms' charges, and gives any maximum of the density on a bond between two like atoms of a non-metal or metalloid to those atoms.", "Electrons between the atoms, as in an electride, count as an atom's unless the density has a maximum there.", "The remaining notes are on the crystal's structure and ground state.", "A real form can lie above another if it is made at high pressure or temperature. DFT can also misrank two forms, as r²SCAN puts rutile above anatase, and hcp Co above bcc."], "structure": {"cell": {"a": 6.231, "b": 3.723, "c": 7.092}, "sites": [["Ti", "4c", 0.0246, 0.25, 0.1874], ["Ni", "4c", 0.1374, 0.25, 0.56], ["Ge", "4c", 0.2575, 0.25, 0.8796]], "relaxed_in": "r²SCAN", "starting_structure": "a calculated one from the Materials Project"}, "values": {"mean_charges_e": {"Ti": 1.41, "Ni": -0.48, "Ge": -0.93}, "mean_basin_volumes_Å3": {"Ti": 10.3, "Ni": 13.2, "Ge": 17.6}}, "ground_state": {"method": "r²SCAN", "program": "our DFT code", "energy_above_hull_meV_per_atom": 48, "magnetic_order": "none"}, "notes_on_the_results": {"notes": ["The remaining notes are on the crystal's structure and ground state.", "The crystal lies 48 meV per atom above another structure of this formula, one built by analogy with a form of TiPtGe, in space group F-43m."]}, "run_times": {"this_property": ["Our DFT code, r²SCAN single point with Bader charges (12 atoms, 540 k-points): 35 s on 4 vCPUs (AMD EPYC)."]}}